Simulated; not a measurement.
{"fragment": "MoO(OH)Cl2", "formula": "MoHO2Cl2", "face": "hexagonal MoSi₂(10-11)", "about": "Part of a network of reactions for the thermal atomic layer deposition of MoSi2 on itself. The slab was cut from the crystal at rev-vdW-DF2's lattice (a = 4.612, c = 6.600 Å), and is 6.8 Å thick, with its lowest 45% of atoms held and Si outermost. In rev-vdW-DF2 it had the lowest surface energy, by only 0.7%, of 24 endings of 6 low-index faces that aren't polar, each in its smallest cell, at chemical potentials midway between those of the film's equilibria with its two neighbouring solids. In rev-vdW-DF2's tests of this slab with Cl, CO and an adatom, a finer k-mesh than the energies' moved an energy of adsorption by up to 0.02 eV (1.5%), a wider cell (where the site was the same) by 0.02 eV (1.3%), and more held layers by 0.03 eV (2.0%), where the percentages are of those energies' mean size. The solid MoSi2 of a cycle's reactions is the usual form, against which this one's static energy is +0.028 eV an atom in rev-vdW-DF2. The film is taken to be this form of the crystal, though it may grow in another, or be amorphous.", "method": "Plane-wave PAW DFT. rev-vdW-DF2 made the structures and vibrations, from starts that learned potentials proposed, and r²SCAN+rVV10, optB88-vdW and RPBE are single points on those structures. optB88-vdW is close kin to rev-vdW-DF2, so their agreement shows little, and RPBE has no dispersion, so it binds large fragments too weakly. A star marks what is adsorbed. Each fragment is alone in its cell on a clean face, where a film that grows is crowded and rough. Energies are electronic, with no zero-point energy unless they say so. The slab is Mo18Si42, with its lowest 27 atoms held, in a cell of 1.07 nm² by 22.5 Å, with a dipole correction. Its k-mesh is 2×2 shifted for structures and 3×3 for energies, which are extrapolated from a Gaussian smearing of 0.2 eV. Each energy had a search for lower electronic states. rev-vdW-DF2's also tested for a magnet, and the other methods have spin only where it found one. Free molecules and solids were relaxed in rev-vdW-DF2 too, in cells and meshes of their own, and each method has one cutoff for them and the slab. Atoms count as bonded within 1.22 times the sum of their covalent radii plus 0.1 Å, and hollows of different stacking aren't told apart. Wavenumbers are with the slab held still, so by the reduced mass the stretch of a bond to one of its atoms is too low, by up to about half where that atom is much the lighter.", "search": "The learned potential PET-MAD relaxed 112 starts, which were made by docking it at random sites. It then tried 96 changes to the lowest. Another learned potential relaxed 144 more starts. DFT relaxed 5 of the proposed structures.", "known_errors": ["Against 9 binding energies of H, O and small molecules on Ru, Rh and Ir, derived from measurements, the mean absolute error was 0.33 eV (29% of the mean size) in rev-vdW-DF2, 0.49 (43%) in r²SCAN+rVV10, 0.33 (29%) in optB88-vdW and 0.29 (25%) in RPBE. In rev-vdW-DF2, all of them were too strong. RPBE's error is mostly that of NH₃ and two alkanes, which it binds too weakly or not at all. In rev-vdW-DF2, 7 differences between them of over 0.2 eV (0.61 on average) were 25% off, and 100% had the right sign. So rev-vdW-DF2 missed our pass mark (0.2 eV and 25%, with differences under 50% off and 85% right in sign). Trends between faces are barely tested. No measured case had a halogen, a precursor or a large ligand, or was on Mo or a compound.", "In all 26 whole reactions that were checked against tabulated enthalpies (of metal halides, carbonyls and RuO₄), all four methods put the way from the gaseous precursor to the film too far uphill, by a mean 1.6 to 1.9 eV a molecule (47% to 57% of the mean size). Their spread doesn't show this error, and how it's shared among the steps is unknown.", "A random 75 early fragments were searched again, about three times as hard and from another seed. In rev-vdW-DF2 that found a state over 0.1 eV lower (3% of a mean formation energy) in 6 of them, by at most 0.8 eV. The larger ones among them had had about 50 to 65 starts on PET-MAD, where later ones have 112."], "first_starts_that_became_something_else_on_PET-MAD": {"MoO(OH)Cl* + Cl*": 30, "MoOCl2* + OH*": 5, "Mo(OH)Cl2* + O*": 2, "MoOCl* + OH* + Cl*": 2}, "formation_energy_eV": {"reaction": "Mo(solid) + 2 HCl(g) + 2 H2O(g) → MoO(OH)Cl2* + 2.5 H2(g)", "rev-vdW-DF2": -3.52, "r²SCAN+rVV10": -3.86, "optB88-vdW": -3.87, "RPBE": -1.96, "range": "1.91 eV, 58% of their mean size (0.35 eV without RPBE)", "signs": "agree"}, "in_rev-vdW-DF2": {"bonded": "Mo to 2 Mo and 2 Si; Cl to 1 Si; O to 1 Si; O to 1 Mo and 1 Si", "bonds_to_the_slab_Å": {"Mo1–Si(s)": [2.45, 3.15], "Mo1–Mo(s)": [2.86, 3.01], "Cl3–Si(s)": [2.51], "O4–Si(s)": [1.79], "O6–Si(s)": [1.73], "O6–Mo(s)": [2.15]}, "own_bonds_Å": {"Mo1–Cl2": 2.32, "Mo1–Cl3": 2.45, "Mo1–O4": 2.19, "O4–H5": 0.98, "Mo1–O6": 1.97}, "bader_charge_e": -1.88, "bader_charges_e": {"Mo1": 1.28, "Cl2": -0.49, "Cl3": -0.58, "O4": -1.34, "H5": 0.58, "O6": -1.33}, "work_function_eV": {"clean": 5.07, "with_it": 5.17}, "d_band_centre_of_the_bonded_atoms_when_clean_eV": -0.19, "moment_of_the_cell_μB": 0.51, "largest_move_of_a_slab_atom_Å": 0.52, "poses_and_their_eV_above_it_on_the_structures_mesh": [["Mo to 2 Mo and 2 Si; Cl to 1 Si; O to 1 Si; O to 1 Mo and 1 Si", 0.0], ["Mo to 2 Mo and 2 Si; Cl to 1 Si; O to 1 Si; O to 1 Mo and 1 Si", 0.03]], "structure_Å": "Mo1 0.00 0.00 1.03; Cl2 0.44 1.75 2.48; Cl3 1.59 -1.33 2.34; O4 -1.10 -1.90 1.12; H5 -0.52 -2.55 1.57; O6 -1.79 0.66 0.52; Mo(s) 0.58 -1.21 -1.66; Mo(s) -0.85 1.63 -1.15; Si(s) 1.63 0.97 -0.51; Si(s) 2.61 -1.47 0.05; Si(s) -1.59 -2.45 -0.51; Si(s) -3.38 0.14 0.10"}, "doubts": ["Some of these results are doubtful; see the notes after them."], "notes_on_the_results": {"doubts": ["In DFT 1 of its 5 starts didn't stay whole, and the lowest of those became MoO(OH)Cl* + Cl*, so this minimum may be a high and short-lived one, whose energy is no guide to how strongly the face binds it."]}, "run_times": ["a search for a fragment's poses with the learned potential PET-MAD (66 atoms): 493 s on 16 vCPUs (AMD EPYC).", "relaxations with a learned potential, and not DFT (66 atoms): 18 s on one shared H100.", "rev-vdW-DF2 relaxation of a slab, 6 runs (60 to 66 atoms): 35 to 704 s each on 16 vCPUs (AMD EPYC, Intel Xeon).", "rev-vdW-DF2 single point on a slab, with a search for lower electronic states, 3 runs (60 to 66 atoms): 17 to 202 s each on 16 vCPUs (AMD EPYC, Intel Xeon).", "r²SCAN+rVV10 single point on a slab, with a search for lower electronic states, 2 runs (60 to 66 atoms): 61 to 144 s each on 16 vCPUs (AMD EPYC).", "optB88-vdW single point on a slab, with a search for lower electronic states, 2 runs (60 to 66 atoms): 101 to 155 s each on 16 vCPUs (AMD EPYC, Intel Xeon).", "RPBE single point on a slab, with a search for lower electronic states, 2 runs (60 to 66 atoms): 34 to 75 s each on 16 vCPUs (AMD EPYC, Intel Xeon).", "rev-vdW-DF2 force constants of an adsorbate by finite differences in the DFT code (66 atoms): 665 s on 16 vCPUs (Intel Xeon)."]}